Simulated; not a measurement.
{"reaction": "SiH(OMe)3 → Si(OMe)3 + H", "what": "Loss of H from trimethoxysilane as a radical, in the gas", "ligands": {"OMe": "methoxo"}, "about": "Each species is calculated as one uncharged molecule in vacuum, in its lowest form found, whatever its form in a real solid, liquid or vapour. Molecules are chosen to fill series, and some have never been made.", "series": ["Loss of H from MH(OMe)3 as a radical, in the gas", "Loss of X from Si(OMe)3X as a radical, in the gas", "Loss of H from SiHZ3 as a radical, in the gas", "Loss of H from SiHₙ(OMe)₄₋ₙ as a radical, in the gas"], "method": {"program": "The DFT code, in Gaussian basis sets, with all electrons and scalar relativity (X2C).", "structures": "Shapes, conformers and spins were searched with the learned potential OrbMol-v2. The lowest few of each spin were then relaxed in PBE0-D3(BJ), which also gave the harmonic vibrations. That used x2c-TZVPPall on C and H, and the energies' basis on other atoms.", "energies": "Single points on those structures, each with a search for lower electronic states, in x2c-TZVPPall (quadruple zeta from K on) with added diffuse functions, and with no counterpoise correction. Open shells are unrestricted, and so is a singlet where that lowers it. Each species has the spin that is lowest in ωB97M-V, which is the main method. ωB97M(2) is a double hybrid.", "CCSD(T)": "On restricted Hartree–Fock orbitals, in x2c-TZVPPall, plus MP2's change on going to x2c-QZVPPall with added diffuse functions. Hf to Hg instead have cc-pwCVTZ-PP and cc-pwCVQZ-PP, with core potentials. The valence is correlated, with any shells just under it, and the rest is frozen. It isn't extrapolated to a complete basis.", "thermal_terms": "An ideal gas at 1 bar, of rigid rotors with PBE0-D3(BJ)'s unscaled harmonic vibrations. The entropy of modes under about 100 cm⁻¹ is damped by Grimme's formula. Only one conformer counts, so entropies and free energies of floppy molecules are rough. All the methods share these terms, and the spin–orbit shift.", "charges_and_bond_orders": "Intrinsic charges and spin populations come from the DFT code's own form of intrinsic atomic orbitals, and bond orders are Wiberg–Mayer indices in similar orbitals.", "spin_orbit_coupling": "Only degenerate radicals' first-order lowering is counted, from their PBE0 orbitals, or for a free atom from the DFT code's built-in PBE atom."}, "check_against_measurements": "On 36 measured main-group bond enthalpies (nearly all to H, halogens or alkyls, and none of them to Ga or In), ωB97M-V is off by a mean of 10 kJ/mol (3.1%), and passes the marks that were set beforehand. Its changes between like molecules are 18% off, and 40 of the 40 clear ones have the right sign. The other methods' mean errors are PBE0-D3(BJ) 4.7% on 39, r²SCAN-D4 5.4% on 39, ωB97M(2) 3.3%, CCSD(T) 3.3% on 38. Cases that the two ωB97M functionals were probably fitted to don't count for those.", "check_of_the_search": "Of 139 random reactions that were searched again, with 2.5 times the effort and other random starts, 0 of 263 species and 2 of 32 saddles came out over 4 kJ/mol lower. The largest fall in a barrier was 41 kJ/mol (13%). The reaction enthalpies moved by a mean of 0.1 kJ/mol (0.04%). That leaves out 1 whose repeat hadn't ended.", "products_less_reactants": {"enthalpy_at_298_K_kJ_per_mol": {"ωB97M-V": 411.6, "PBE0-D3(BJ)": 385.7, "r²SCAN-D4": 384.3, "ωB97M(2)": 408.1, "CCSD(T)": 408.9}, "agreement": "The 5 values agree on its sign. They span 27 kJ/mol, or 7% of ωB97M-V's.", "its_parts_kJ_per_mol": {"ωB97M-V electronic energy": 430.0, "spin–orbit shift": 0.0, "PBE0-D3(BJ) zero-point energy": -24.6, "heating to 298 K": 6.2}, "PBE0-D3(BJ)_entropy_at_298_K_J_per_mol_K": 112, "ωB97M-V_Gibbs_energy_at_1_bar_kJ_per_mol": {"298 K": 378, "500 K": 355, "700 K": 331}, "D3(BJ)_dispersion's_part_of_PBE0's_value_kJ_per_mol": 2.6}, "the_broken_bond_in_PBE0-D3(BJ)": {"ligand": "H", "distances_Å": {"Si–H": 1.477}, "bond_order": 0.85, "relaxed_force_constant_N_per_m": 290, "ligand's_intrinsic_charge_e": -0.2, "ligand's_Bader_charge_e": -0.69, "electronic_energy_to_part_the_unrelaxed_fragments_kJ_per_mol": 407, "their_relaxation_afterwards_kJ_per_mol": {"the rest": -4, "the ligand": 0}}, "ceilings_on_the_rate": {"method": "A rough ceiling, as no path was searched: the equilibrium constant, times the rate at which the two products would rejoin if every collision of hard spheres 5 Å across did so, and at most kT/h. A barrier to rejoining, a change of spin or the need to line up makes the real rate lower, perhaps by powers of ten. It's the forward rate alone, in the high-pressure limit, so a small molecule at a reactor's pressure can be far slower, and a surface far faster. The rates aren't checked against measurements, and an error of 10 kJ/mol changes one 8-fold at 300 °C. The methods share their entropies, whose error can be tenfold too, and isn't in the spread.", "200 °C": {"log10_of_the_rate_per_s": {"ωB97M-V": -29.0, "PBE0-D3(BJ)": -26.1, "r²SCAN-D4": -25.9, "ωB97M(2)": -28.6, "CCSD(T)": -28.7}, "spread_across_methods_in_powers_of_ten": 3.0, "in_ωB97M-V": {"set_by": "the products' parting", "ΔH_kJ_per_mol": 414, "log10_of_the_prefactor_of_exp(−ΔH/RT)_per_s": 16.8}}, "300 °C": {"log10_of_the_rate_per_s": {"ωB97M-V": -21.0, "PBE0-D3(BJ)": -18.7, "r²SCAN-D4": -18.5, "ωB97M(2)": -20.7, "CCSD(T)": -20.8}, "spread_across_methods_in_powers_of_ten": 2.5, "in_ωB97M-V": {"set_by": "the products' parting", "ΔH_kJ_per_mol": 415, "log10_of_the_prefactor_of_exp(−ΔH/RT)_per_s": 16.8}}, "400 °C": {"log10_of_the_rate_per_s": {"ωB97M-V": -15.4, "PBE0-D3(BJ)": -13.4, "r²SCAN-D4": -13.3, "ωB97M(2)": -15.2, "CCSD(T)": -15.2}, "spread_across_methods_in_powers_of_ten": 2.1, "in_ωB97M-V": {"set_by": "the products' parting", "ΔH_kJ_per_mol": 416, "log10_of_the_prefactor_of_exp(−ΔH/RT)_per_s": 16.8}}}, "species": [{"species": "SiH(OMe)3", "name": "trimethoxysilane", "formula": "C3H10O3Si", "spin": "singlet", "starts_relaxed": {"by the learned potential": 32, "by DFT, until clearly higher": 3}, "in_PBE0-D3(BJ)": {"bonds_to_the_centre": [{"ligand": "H", "count": 1, "distances_Å": {"Si–H": 1.477}, "bond_order": 0.85, "relaxed_force_constant_N_per_m": 290, "ligand's_intrinsic_charge_e": -0.2}, {"ligand": "OMe", "count": 2, "distances_Å": {"Si–O": 1.624}, "bond_order": 0.8, "relaxed_force_constant_N_per_m": 497, "ligand's_intrinsic_charge_e": -0.45}, {"ligand": "OMe", "count": 1, "distances_Å": {"Si–O": 1.636}, "bond_order": 0.75, "relaxed_force_constant_N_per_m": 469, "ligand's_intrinsic_charge_e": -0.47}], "angles_degrees": {"H–Si–O": [106, 110, 114], "O–Si–O": [106, 108, 113]}, "centre's_charge_e": {"intrinsic": 1.57, "Bader": 3.15}, "dipole_moment_D": 1.27, "highest_filled_level_eV": -8.22, "orbital_gap_eV": 8.08, "zero_point_energy_kJ_per_mol": 360.3, "entropy_at_298_K_J_per_mol_K": 430, "strongest_harmonic_infrared_bands_[cm⁻¹,km/mol]": [[875, 225], [897, 215], [1148, 541], [1218, 302], [3023, 134]], "atoms_Å": "Si 0.000 0.000 0.000; H 0.276 -0.875 -1.157; C 1.457 1.952 1.131; O 1.268 1.010 0.096; H 0.607 2.637 1.208; H 2.352 2.531 0.902; H 1.593 1.454 2.094; C -1.751 1.474 -1.395; O -1.428 0.768 -0.219; H -1.520 0.891 -2.294; H -1.207 2.421 -1.449; H -2.820 1.685 -1.387; C -1.235 -1.589 1.790; O -0.129 -0.802 1.408; H -1.082 -1.913 2.819; H -1.325 -2.478 1.158; H -2.165 -1.020 1.731"}}, {"species": "Si(OMe)3", "name": "trimethoxosilicon", "formula": "C3H9O3Si", "spin": "doublet", "⟨S²⟩_in_ωB97M-V": 0.751, "starts_relaxed": {"by the learned potential": 32, "by DFT, until clearly higher": 2}, "in_PBE0-D3(BJ)": {"bonds_to_the_centre": [{"ligand": "OMe", "count": 3, "distances_Å": {"Si–O": 1.635}, "bond_order": 0.82, "relaxed_force_constant_N_per_m": 456, "ligand's_intrinsic_charge_e": -0.45}], "angles_degrees": {"O–Si–O": [108]}, "centre's_charge_e": {"intrinsic": 1.34, "Bader": 2.45}, "centre's_intrinsic_spin_population": 0.73, "dipole_moment_D": 0.55, "highest_filled_level_eV": -5.62, "orbital_gap_eV": 3.81, "zero_point_energy_kJ_per_mol": 335.6, "entropy_at_298_K_J_per_mol_K": 427, "strongest_harmonic_infrared_bands_[cm⁻¹,km/mol]": [[823, 181], [1141, 726], [1209, 246], [3029, 204], [3098, 80]], "atoms_Å": "Si 0.000 0.000 0.000; C 1.445 -1.307 1.879; O 1.193 -0.985 0.527; H 1.682 -0.411 2.458; H 2.299 -1.983 1.908; H 0.588 -1.808 2.337; C 0.248 -0.805 -2.572; O 0.193 0.224 -1.608; H 0.373 -0.341 -3.551; H 1.093 -1.473 -2.386; H -0.674 -1.394 -2.581; C -0.594 2.602 0.453; O 0.165 1.447 0.743; H -0.453 2.915 -0.584; H -1.661 2.433 0.629; H -0.255 3.400 1.113"}}, {"species": "H", "name": "hydrogen atom", "formula": "H", "smiles": "[H]", "spin": "doublet", "⟨S²⟩_in_ωB97M-V": 0.75}], "run_times": ["search over shapes, conformers and spins, with the learned potential OrbMol-v2, 2 runs (16 to 17 atoms): 38 to 40 s each on 4 vCPUs (AMD EPYC).", "PBE0-D3(BJ) relaxations and vibrations, in the DFT code, 2 runs (16 to 17 atoms): 52 to 60 s each on 8 vCPUs (AMD EPYC).", "single points in four functionals, with PBE0's charges and bond orders, in the DFT code, 2 runs (16 to 17 atoms): 38 to 43 s each on 8 vCPUs (AMD EPYC).", "PBE0-D3(BJ) relaxations and vibrations, in the DFT code (1 atoms): 4 s on 4 vCPUs (Intel Xeon).", "single points in four functionals, with PBE0's charges and bond orders, in the DFT code (1 atoms): 7 s on 4 vCPUs (Intel Xeon).", "CCSD(T) in a triple-zeta basis, and MP2 in a quadruple-zeta one, in the DFT code, 2 runs (16 to 17 atoms): 108 to 532 s each on 16 vCPUs (AMD EPYC).", "CCSD(T) in a triple-zeta basis, and MP2 in a quadruple-zeta one, in the DFT code (1 atoms): 2 s on 4 vCPUs (AMD EPYC).", "PBE0-D3(BJ) single points of the two unrelaxed fragments, in the DFT code (16 atoms): 8 s on 4 vCPUs (AMD EPYC)."]}